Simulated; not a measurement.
{"title": "On GaN(0001), with three Cl for every four top Ga atoms, Sn(acac)₂ hands one acac to one Ga atom, and leaves with one of the surface's halogen atoms", "sort": "barrier of a ligand exchange", "process": "A model of a step in thermal atomic layer etching. Materials and reagents are varied systematically, so this pair needn't be a known or workable etch.", "equation": "Cl* + Sn(acac)₂ → acac* + SnCl(acac)", "notation": "A star marks what is bound to the surface. Each gas is the one written molecule, though some would condense or form dimers, as those of Al and Ga do strongly. acac is acetylacetonate.", "surface": "GaN(0001), with three Cl for every four top Ga atoms. The reacting atom is one of the top Ga atoms, chosen for its bonds to Cl. It starts with 3 N and 2 Cl as neighbours, of which no Cl is terminal. Only paths that hand the ligand to that atom were searched.", "series": [{"series": "On chlorides, heavier halides and chlorinated surfaces, Sn(acac)₂ hands one acac to a metal atom, and leaves with one of the surface's halogen atoms", "what_changes": "the surface", "here": "GaN(0001), with three Cl for every four top Ga atoms"}], "method": {"slab": "The slab was cut from the bulk crystal, with 4 bilayers, and H on three in four of the back's N atoms, which fills its bands. The lowest 2 bilayers and those H are held. For this record DFT relaxed all but the 57 held atoms of the slab's 114 (Ga₄₈N₄₈H₉Cl₉), in a periodic cell of 11.01 by 11.01 Å at 120° (1.05 nm²) that is 32.5 Å high.", "dft": "Plane-wave PAW DFT, with a cutoff of 540 eV (around which the plane waves fade out), a 2×2 mesh of k-points shifted from Γ by 0.5 and 0.5 of a step, Gaussian smearing of 0.02 eV and a dipole correction. Each gas is one molecule in a box, at the same cutoff. Structures were converged on r²SCAN+rVV10's own forces, to 0.03 eV/Å unless a doubt says otherwise, by our optimiser, in which a learned potential only chooses the next point. Each energy is then a single point with a search for lower electronic states, magnetic ones included. The values in HSE06-D3(BJ), rev-vdW-DF2, RPBE and ωB97M-V are such single points on r²SCAN+rVV10's structures, and not those methods' own minima or saddles. RPBE has no dispersion term, so can put a state that dispersion binds, as it does a large adsorbed molecule, far too high.", "search": "Paths were searched with the potential PET-MAD (PET-MAD-S 1.6, learned from r²SCAN without spin), with D3(BJ) added. From 64 choices of reacting atoms it relaxed 220 poses with the bonds half made, tried to climb from 38 of them to saddles, and drove the bonds from 20 other starts, and found 7 paths, repeats included. The choices were of these sorts: Sn goes to a terminal Cl that isn't bonded to that Ga atom; Sn goes to a bridging Cl of the same Ga atom; Sn goes to a bridging Cl that isn't bonded to that Ga atom. 3 of the lowest paths were then tried in the DFT run that was kept. The record gives one that runs downhill from the gas if there is one, and otherwise the lowest, preferring those without side reactions. Each saddle has a negative curvature in DFT, and was followed down on both sides. A lower path, or another reaction altogether, may exist. Any barrier between the gas and the path's start wasn't searched for in DFT. Where a path's products lie above its saddle, it was ranked mostly by their energy in the potential. The potential also searched for deeper bound states, from about 30 starts in which the ligand had already passed. In r²SCAN+rVV10, none had a rise to the products over 0.1 eV above the path's largest.", "zero_point_terms": "They are harmonic, from the vibrations of 18 atoms at and around the reacting bonds, with all the others held. None is given for a value whose free molecule isn't wholly among those atoms.", "warnings": "The optimiser's points go through the program's interface for dynamics, which can warn of a trajectory's energy whenever the search jumps to an unrelated structure. A real change of electronic state at a given structure shows against its single point, and is then listed as a doubt."}, "known_errors": ["This sort missed our check against the temperatures at which chlorosilanes begin to exchange Cl for F on fluoride powders, which tests only an order. Over 14 cases, the path's highest point over the free reagent in r²SCAN+rVV10 put 16 of 22 like pairs (73%) in the measured order, where the mark was 75% and chance gives 50%. No other reagent or sort of surface was tested. Si(CH₃)₄, which doesn't react, lay above SiCl₄ on 5 of the 5 fluorides that have both values, where the mark was 5 of 6. No single step's measured barrier was found.", "A search with twice the effort and another seed led DFT to a highest saddle or a product over 0.1 eV lower in 8 of 28 repeated cases (by up to 1.19 eV), and to another sort of outcome in 3. On bare oxides alone, it found a lower one in 4 of 7. A finer k-mesh changed 14 cases' energies by 0.003 eV on average (0.4% of their mean size), and by at most 0.01.", "Molecules and crystals passed our check of the changes between like cases, against measured or tabulated enthalpies, which include the vibrations that these energies lack. r²SCAN+rVV10's mean errors, with their shares of the enthalpies' mean size, were 0.17 eV (5%) for 19 sublimations of halides, 0.10 eV (9%) for 13 gaseous dimers and adducts, 0.31 eV (33%) for 9 gas reactions that each exchange two to four F for Cl (half of it from InF₃ alone) and 0.33 eV (35%) for 4 reactions that form gaseous acetylacetonates. In the first two groups its values mostly lie above the enthalpies. On r²SCAN+rVV10's structures the four shares were 4, 8, 50 and 52% in HSE06-D3(BJ); 11, 10, 39 and 46% in rev-vdW-DF2; 43, 42, 41 and 53% in RPBE; 4, 5, 35 and 24% in ωB97M-V.", "Energies are electronic ones, extrapolated to no smearing, with no zero-point, thermal or entropy terms and no spin–orbit coupling. They hold for this slab and coverage, and the slab's size wasn't varied for this case."], "doubts": ["The slab is undoped, so the field of the crystal's spontaneous polarisation isn't screened by carriers.", "Some of these results are doubtful; see the notes after them."], "reacting_bonds": {"site_and_mechanism": "Sn goes to a terminal Cl that isn't bonded to that Ga atom", "bonds_to_form": ["O116–Ga90", "Sn115–Cl113"], "bonds_to_break": ["Sn115–O116", "Sn115–O122"], "bonds_free_to_break_or_stay": ["Cl113–Ga95"]}, "outcome": "Three saddles were found on the path. The step's largest rise is from the path's start to the products apart.", "values": [{"quantity": "barrier", "definition": "The energy of saddle 2 less that of the path's start. It's the path's largest rise from a minimum to a later saddle. Each method takes its own largest such value, among the sound states that it calculated, so in RPBE it's from the path's start to saddle 3.", "eV": {"r²SCAN+rVV10": 1.1, "HSE06-D3(BJ)": 1.03, "rev-vdW-DF2": 1.16, "RPBE": 1.7}, "agreement": "The slab's 3 methods with dispersion span 0.13 eV, or 12% of r²SCAN+rVV10's value.", "zero_point_term_to_add_eV": {"r²SCAN+rVV10": 0.0}}, {"quantity": "saddle's energy from the gas", "definition": "The energy of saddle 2 less that of the reactants apart. It's negative where the saddle lies below the gas's level. Each method takes its own largest such value, among the sound states that it calculated, so in RPBE it's from the reactants apart to saddle 3.", "eV": {"r²SCAN+rVV10": 0.43, "HSE06-D3(BJ)": 0.22, "rev-vdW-DF2": 0.57, "RPBE": 2.1}, "agreement": "The slab's 3 methods with dispersion agree on the sign, and span 0.35 eV, or 81% of r²SCAN+rVV10's value. RPBE, without dispersion, has the same sign as r²SCAN+rVV10."}, {"quantity": "reverse barrier", "definition": "The energy of saddle 2 less that of intermediate 4. It's the largest such rise on the way back from the path's end. Each method takes its own largest such value, among the sound states that it calculated, so in RPBE it's from the path's end to saddle 3.", "eV": {"r²SCAN+rVV10": 0.7, "HSE06-D3(BJ)": 0.73, "rev-vdW-DF2": 0.6, "RPBE": -0.02}, "agreement": "The slab's 3 methods with dispersion span 0.13 eV, or 19% of r²SCAN+rVV10's value.", "zero_point_term_to_add_eV": {"r²SCAN+rVV10": -0.01}}, {"quantity": "largest rise", "definition": "Each method's own largest rise from one state to a later one, between the reactants and the products, among the states that it calculated. In r²SCAN+rVV10 it's from the path's start to the products apart.", "eV": {"r²SCAN+rVV10": 1.42, "HSE06-D3(BJ)": 1.47, "rev-vdW-DF2": 1.38, "RPBE": 2.17}, "agreement": "The slab's 3 methods with dispersion span 0.09 eV, or 6% of r²SCAN+rVV10's value."}, {"quantity": "adsorption energy", "definition": "The energy of the path's start less that of the reactants apart. It's negative where the gas binds, before it reacts. Only places near the reacting sites were searched.", "eV": {"r²SCAN+rVV10": -0.66, "HSE06-D3(BJ)": -0.8, "rev-vdW-DF2": -0.59, "RPBE": 0.4}, "agreement": "The slab's 3 methods with dispersion agree on the sign, and span 0.21 eV, or 32% of r²SCAN+rVV10's value. RPBE, without dispersion, has the opposite sign to r²SCAN+rVV10."}, {"quantity": "reaction energy", "definition": "The energy of the products apart less that of the reactants apart. It's negative where the step releases energy. The surface after was relaxed from this path's end, and may not be in its lowest form.", "eV": {"r²SCAN+rVV10": 0.76, "HSE06-D3(BJ)": 0.67, "rev-vdW-DF2": 0.79, "RPBE": 1.01}, "agreement": "The slab's 3 methods with dispersion agree on the sign, and span 0.12 eV, or 16% of r²SCAN+rVV10's value. RPBE, without dispersion, has the same sign as r²SCAN+rVV10."}, {"quantity": "reaction energy before anything leaves", "definition": "The energy of the path's end less that of the reactants apart.", "eV": {"r²SCAN+rVV10": -0.19, "HSE06-D3(BJ)": -0.49, "rev-vdW-DF2": 0.05, "RPBE": 2.12}, "agreement": "The slab's 3 methods with dispersion disagree on the sign, and span 0.54 eV, at least twice the size of r²SCAN+rVV10's value. RPBE, without dispersion, has the opposite sign to r²SCAN+rVV10."}, {"quantity": "desorption energy of what leaves", "definition": "The energy of the products apart less that of the path's end. It includes the surface's relaxation afterwards, and no barrier to it was searched for.", "eV": {"r²SCAN+rVV10": 0.95, "HSE06-D3(BJ)": 1.15, "rev-vdW-DF2": 0.73, "RPBE": -1.11}, "agreement": "The slab's 3 methods with dispersion agree on the sign, and span 0.42 eV, or 44% of r²SCAN+rVV10's value. RPBE, without dispersion, has the opposite sign to r²SCAN+rVV10."}, {"quantity": "reaction energy once the surface has settled", "definition": "The same equation's energy, with the surface after in the lowest form that a separate search found for the ligand on that atom. It was relaxed by DFT, at a cutoff of 570 eV throughout, and no path to it was calculated. This record's doubts don't cover that form. In that form, 2 of the surface's own Cl have gone to new sites, and that state's energy includes this, on which the methods can differ much.", "eV": {"r²SCAN+rVV10": -0.62, "rev-vdW-DF2": -0.35, "RPBE": 0.58, "HSE06-D3(BJ)": -0.66, "ωB97M-V": -0.77}, "agreement": "The slab's 4 methods with dispersion agree on the sign, and span 0.42 eV, or 68% of r²SCAN+rVV10's value. RPBE, without dispersion, has the opposite sign to r²SCAN+rVV10."}], "notes": ["Where two minima follow each other on the path, the saddle between them wasn't located. They can differ in conformation or in bonding.", "The first search's path had its top at +0.43 eV from the reactants apart in r²SCAN+rVV10, and a saddle at which none of the step's bonds was clearly changing. So the search was repeated from another seed. That gave a path whose saddles and end reach +0.44 eV, and whose reaction energy is +0.67 eV. It may have had no saddle, or a higher start. It was less sound or not clearly better, so this record gives the first. The first's reaction energy is +0.76 eV.", "No rate is given, since the barrier or the vibrations that were calculated don't support one."], "states": {"about": "All of these are r²SCAN+rVV10's, unless a key names another method. An atom's number is its place in the cell, and a bonded neighbour is any atom within about 1.3 times the sum of the covalent radii, which at a saddle can be a mere contact. Energies count from the surface before the step, with any arriving gas far away. An imaginary wavenumber is from DFT's curvature along a direction that the optimiser's model gave, so its size is a lower limit. Stiff vibrations are the harmonic ones above 1300 cm⁻¹, of the atoms around the reacting bonds alone. A slab's gap and edges are those of the whole thin slab at its k-points, surface states and underside included, so they aren't the material's own. Those points omit Γ, so they can overstate even the slab's gap, and serve only to compare states. Where a molecule has no bound empty level, its LUMO is a state of its box. The dipole is the whole cell's, and is positive where its positive end is on top.", "in_order": [{"state": "the surface before the step", "is": "a minimum", "lengths_Å": {"Cl113–Ga95": 2.17}, "bonded_neighbours_Å": {"Ga90": "N74 1.95, N78 1.97, N81 1.98, Cl111 2.58, Cl107 2.64", "Ga95": "N82 1.94, N73 1.95, N83 1.97, Cl113 2.17", "Cl113": "Ga95 2.17"}, "bader_charges_e": {"Ga90": 1.68, "Ga95": 1.66, "Cl113": -0.61}, "gap_eV": {"r²SCAN+rVV10": 3.03, "HSE06-D3(BJ)": 3.75}, "band_edges_from_the_vacuum_eV": {"r²SCAN+rVV10": {"highest_filled": -7.92, "lowest_empty": -4.89}, "HSE06-D3(BJ)": {"highest_filled": -8.5, "lowest_empty": -4.75}}, "dipole_e_Å": -2.03}, {"state": "the arriving gas", "is": "a molecule of SnC₁₀H₁₄O₄", "lengths_Å": {"Sn115–O116": 2.26, "Sn115–O122": 2.15}, "stiff_vibrations_per_cm": [1401, 1562], "bonded_neighbours_Å": {"Sn115": "O122 2.15, O136 2.15, O116 2.26, O130 2.26", "O116": "C117 1.26, Sn115 2.26", "O122": "C120 1.28, Sn115 2.15"}, "bader_charges_e": {"Sn115": 1.45, "O116": -1.24, "O122": -1.25}, "homo_lumo_gap_eV": {"r²SCAN+rVV10": 3.74, "HSE06-D3(BJ)": 4.61}}, {"state": "the path's start", "is": "a minimum", "energy_eV": -0.66, "lengths_Å": {"O116–Ga90": 6.5, "Sn115–Cl113": 3.88, "Sn115–O116": 2.28, "Sn115–O122": 2.15, "Cl113–Ga95": 2.17}, "stiff_vibrations_per_cm": [1396, 1554], "bonded_neighbours_Å": {"Ga90": "N74 1.95, N78 1.97, N81 1.98, Cl111 2.59, Cl107 2.66", "Ga95": "N82 1.94, N73 1.95, N83 1.97, Cl113 2.17", "Cl113": "Ga95 2.17", "Sn115": "O122 2.15, O136 2.16, O130 2.25, O116 2.28", "O116": "C117 1.27, Sn115 2.28", "O122": "C120 1.28, Sn115 2.15"}, "bader_charges_e": {"Ga90": 1.68, "Ga95": 1.66, "Cl113": -0.61, "Sn115": 1.47, "O116": -1.24, "O122": -1.25, "sum over the atoms from the gas": 0.02}, "gap_eV": {"r²SCAN+rVV10": 1.24, "HSE06-D3(BJ)": 1.85}, "dipole_e_Å": -1.69}, {"state": "saddle 1", "is": "a saddle", "energy_eV": 0.29, "lengths_Å": {"O116–Ga90": 6.21, "Sn115–Cl113": 3.6, "Sn115–O116": 3.19, "Sn115–O122": 2.07, "Cl113–Ga95": 2.17}, "angles_deg": {"Sn115–O116–Ga90": 71, "O116–Sn115–Cl113": 117, "O122–Sn115–Cl113": 150, "Ga95–Cl113–Sn115": 138}, "imaginary_wavenumber_per_cm": 106, "stiff_vibrations_per_cm": [1346, 1695], "bonded_neighbours_Å": {"Ga90": "N74 1.94, N81 1.96, N78 1.96, Cl111 2.48", "Ga95": "N82 1.94, N73 1.95, N83 1.97, Cl113 2.17", "Cl113": "Ga95 2.17", "Sn115": "O122 2.07, O130 2.14, O136 2.14", "O116": "C117 1.22", "O122": "C120 1.34, Sn115 2.07"}, "bader_charges_e": {"Ga90": 1.67, "Ga95": 1.66, "Cl113": -0.61, "Sn115": 1.44, "O116": -1.2, "O122": -1.25}, "gap_eV": {"r²SCAN+rVV10": 0.52, "HSE06-D3(BJ)": 1.16}, "dipole_e_Å": -1.92}, {"state": "intermediate 1", "is": "a minimum", "energy_eV": -0.04, "lengths_Å": {"O116–Ga90": 6.45, "Sn115–Cl113": 3.58, "Sn115–O116": 4.76, "Sn115–O122": 2.08, "Cl113–Ga95": 2.18}}, {"state": "intermediate 2", "is": "a minimum", "energy_eV": -0.06, "lengths_Å": {"O116–Ga90": 5.66, "Sn115–Cl113": 3.44, "Sn115–O116": 4.65, "Sn115–O122": 2.08, "Cl113–Ga95": 2.18}}, {"state": "saddle 2", "is": "a saddle", "energy_eV": 0.43, "lengths_Å": {"O116–Ga90": 2.89, "Sn115–Cl113": 3.77, "Sn115–O116": 4.06, "Sn115–O122": 2.11, "Cl113–Ga95": 2.16}, "angles_deg": {"Sn115–O116–Ga90": 107, "O116–Sn115–Cl113": 96, "O122–Sn115–Cl113": 144, "Ga95–Cl113–Sn115": 141}, "imaginary_wavenumber_per_cm": 38, "stiff_vibrations_per_cm": [1335, 1605], "bonded_neighbours_Å": {"Ga90": "N74 1.95, N78 1.95, N81 1.95, Cl111 2.44", "Ga95": "N82 1.94, N73 1.96, N83 1.96, Cl113 2.16", "Cl113": "Ga95 2.16", "Sn115": "O122 2.11, O130 2.13, O136 2.15", "O116": "C117 1.24", "O122": "C120 1.32, Sn115 2.11"}, "bader_charges_e": {"Ga90": 1.7, "Ga95": 1.67, "Cl113": -0.61, "Sn115": 1.45, "O116": -1.22, "O122": -1.24}, "gap_eV": {"r²SCAN+rVV10": 1.18, "HSE06-D3(BJ)": 1.82}, "dipole_e_Å": -1.67, "other_bonds_since_the_reactants": "Ga85–Cl108, Ga90–Cl107 and Ga92–Cl114 parted"}, {"state": "intermediate 3", "is": "a minimum", "energy_eV": -0.02, "lengths_Å": {"O116–Ga90": 1.92, "Sn115–Cl113": 3.62, "Sn115–O116": 4.09, "Sn115–O122": 2.18, "Cl113–Ga95": 2.17}, "other_bonds_since_the_reactants": "Ga85–Cl108, Ga90–Cl107 and Ga92–Cl114 parted"}, {"state": "intermediate 4", "is": "a minimum", "energy_eV": -0.27, "lengths_Å": {"O116–Ga90": 1.84, "Sn115–Cl113": 3.07, "Sn115–O116": 5.15, "Sn115–O122": 2.4, "Cl113–Ga95": 2.18}, "stiff_vibrations_per_cm": [1373, 1495], "bonded_neighbours_Å": {"Ga90": "O116 1.84, N74 1.96, N78 1.96, N81 1.97", "Ga95": "N73 1.95, N82 1.95, N83 1.96, Cl113 2.18", "Cl113": "Ga95 2.18", "Sn115": "O130 2.10, O136 2.21, O122 2.40", "O116": "C117 1.30, Ga90 1.84", "O122": "C120 1.27, Sn115 2.40"}, "bader_charges_e": {"Ga90": 1.79, "Ga95": 1.67, "Cl113": -0.61, "Sn115": 1.5, "O116": -1.28, "O122": -1.26}, "gap_eV": {"r²SCAN+rVV10": 1.47, "HSE06-D3(BJ)": 2.05}, "dipole_e_Å": -1.52, "other_bonds_since_the_reactants": "Ga86–Cl111 and Ga93–Cl109 formed, and Ga85–Cl108, Ga86–Cl106, Ga90–Cl107, Ga90–Cl111, Ga92–Cl114 and Ga93–Cl111 parted"}, {"state": "saddle 3", "is": "a saddle", "energy_eV": -0.16, "lengths_Å": {"O116–Ga90": 1.82, "Sn115–Cl113": 2.87, "Sn115–O116": 4.63, "Sn115–O122": 3.12, "Cl113–Ga95": 2.2}, "angles_deg": {"Sn115–O116–Ga90": 121, "O116–Sn115–Cl113": 92, "O122–Sn115–Cl113": 155, "Ga95–Cl113–Sn115": 139}, "imaginary_wavenumber_per_cm": 44, "stiff_vibrations_per_cm": [1361, 1601], "bonded_neighbours_Å": {"Ga90": "O116 1.82, N74 1.96, N78 1.97, N81 1.97", "Ga95": "N73 1.94, N82 1.94, N83 1.96, Cl113 2.20", "Cl113": "Ga95 2.20, Sn115 2.87", "Sn115": "O130 2.11, O136 2.14, Cl113 2.87", "O116": "C117 1.32, Ga90 1.82", "O122": "C120 1.24"}, "bader_charges_e": {"Ga90": 1.79, "Ga95": 1.67, "Cl113": -0.62, "Sn115": 1.48, "O116": -1.29, "O122": -1.22}, "gap_eV": {"r²SCAN+rVV10": 1.28, "HSE06-D3(BJ)": 1.91}, "dipole_e_Å": -1.72, "other_bonds_since_the_reactants": "Ga86–Cl111 and Ga93–Cl109 formed, and Ga85–Cl108, Ga86–Cl106, Ga90–Cl107, Ga90–Cl111, Ga92–Cl114 and Ga93–Cl111 parted"}, {"state": "the path's end", "is": "a minimum", "energy_eV": -0.19, "lengths_Å": {"O116–Ga90": 1.81, "Sn115–Cl113": 2.79, "Sn115–O116": 4.56, "Sn115–O122": 3.9, "Cl113–Ga95": 2.21}, "stiff_vibrations_per_cm": [1360, 1640], "bonded_neighbours_Å": {"Ga90": "O116 1.81, N74 1.96, N81 1.97, N78 1.97", "Ga95": "N73 1.94, N82 1.94, N83 1.96, Cl113 2.21", "Cl113": "Ga95 2.21, Sn115 2.79", "Sn115": "O130 2.10, O136 2.14, Cl113 2.79", "O116": "C117 1.32, Ga90 1.81", "O122": "C120 1.23"}, "bader_charges_e": {"Ga90": 1.79, "Ga95": 1.67, "Cl113": -0.61, "Sn115": 1.45, "O116": -1.29, "O122": -1.21}, "gap_eV": {"r²SCAN+rVV10": 1.03, "HSE06-D3(BJ)": 1.85}, "dipole_e_Å": -1.8, "other_bonds_since_the_reactants": "Ga86–Cl111 and Ga93–Cl109 formed, and Ga85–Cl108, Ga86–Cl106, Ga90–Cl107, Ga90–Cl111, Ga92–Cl114 and Ga93–Cl111 parted"}, {"state": "the surface after the step", "is": "a minimum", "lengths_Å": {"O116–Ga90": 1.81}, "stiff_vibrations_per_cm": [1343, 1669], "bonded_neighbours_Å": {"Ga90": "O116 1.81, N74 1.94, N81 1.96, N78 1.97", "Ga95": "N82 1.93, N83 1.94, N73 1.95, Cl110 2.43", "O116": "C117 1.34, Ga90 1.81", "O122": "C120 1.23"}, "bader_charges_e": {"Ga90": 1.76, "Ga95": 1.67, "O116": -1.28, "O122": -1.19}, "gap_eV": {"r²SCAN+rVV10": 0.45, "HSE06-D3(BJ)": 1.43}, "band_edges_from_the_vacuum_eV": {"r²SCAN+rVV10": {"highest_filled": -5.97, "lowest_empty": -5.52}, "HSE06-D3(BJ)": {"highest_filled": -6.85, "lowest_empty": -5.43}}, "dipole_e_Å": -2.39, "other_bonds_since_the_reactants": "Ga86–Cl111, Ga91–Cl108, Ga92–Cl110, Ga93–Cl109 and Ga95–Cl110 formed, and Ga85–Cl108, Ga86–Cl106, Ga90–Cl107, Ga90–Cl111, Ga91–Cl110, Ga92–Cl114 and Ga93–Cl111 parted"}, {"state": "the leaving gas", "is": "a molecule of SnC₅H₇O₂Cl", "lengths_Å": {"Sn115–Cl113": 2.41}, "bonded_neighbours_Å": {"Cl113": "Sn115 2.41", "Sn115": "O130 2.13, O136 2.13, Cl113 2.41"}, "bader_charges_e": {"Cl113": -0.66, "Sn115": 1.33}, "homo_lumo_gap_eV": {"r²SCAN+rVV10": 3.69, "HSE06-D3(BJ)": 4.46}}]}, "structures": {"about": "Positions in Å of the reacting groups and the atoms that hold them, with the vacuum along +z. The minima and saddles are r²SCAN+rVV10's. The slab is periodic in its plane, so two bonded atoms may be printed a cell apart.", "the path's start": "N73 3.60 -3.23 14.69; N74 3.71 -0.10 14.72; N78 3.63 3.10 14.79; N81 6.40 1.67 14.71; N82 0.92 -4.76 14.77; N83 0.86 -1.52 14.80; Ga90 4.57 1.49 15.44; Ga95 1.79 -3.15 15.42; Cl107 2.77 0.90 17.31; Cl111 6.00 0.32 17.26; Cl113 1.61 -2.77 17.55; Sn115 4.15 -1.82 20.32; O116 6.33 -2.50 20.27; C117 6.81 -3.40 21.01; C118 7.96 -4.18 20.45; C119 6.33 -3.72 22.29; C120 5.25 -3.10 22.93; C121 4.93 -3.44 24.35; O122 4.47 -2.23 22.40; H123 8.44 -4.83 21.19; H124 8.70 -3.50 20.02; H125 7.59 -4.79 19.63; H126 6.86 -4.48 22.85; H127 5.01 -2.53 24.96; H128 5.59 -4.20 24.76; H129 3.90 -3.78 24.42; O130 2.04 -2.21 21.00; C131 1.55 -3.29 21.44; C132 0.24 -3.16 22.16; C133 2.14 -4.56 21.30; C134 3.32 -4.82 20.61; C135 3.85 -6.23 20.57; O136 4.05 -3.96 20.01; H137 0.41 -2.60 23.08; H138 -0.21 -4.12 22.40; H139 -0.45 -2.57 21.55; H140 1.62 -5.40 21.73; H141 3.09 -6.97 20.79; H142 4.65 -6.30 21.32; H143 4.31 -6.43 19.60", "saddle 1": "N73 3.59 -3.20 14.68; N74 3.70 -0.08 14.73; N78 3.65 3.09 14.80; N81 6.44 1.67 14.68; N82 0.92 -4.76 14.75; N83 0.85 -1.52 14.80; Ga90 4.62 1.49 15.39; Ga95 1.77 -3.15 15.41; Cl107 2.56 0.58 17.43; Cl111 5.86 0.36 17.22; Cl113 1.57 -2.83 17.54; Sn115 3.68 -1.85 20.30; O116 6.83 -2.19 19.88; C117 6.79 -2.55 21.05; C118 6.96 -3.99 21.42; C119 6.56 -1.59 22.16; C120 5.35 -1.43 22.71; C121 5.08 -0.50 23.86; O122 4.26 -2.07 22.27; H123 7.82 -4.09 22.09; H124 7.08 -4.62 20.54; H125 6.09 -4.30 22.00; H126 7.41 -1.01 22.51; H127 4.36 0.26 23.57; H128 6.00 -0.02 24.22; H129 4.63 -1.06 24.68; O130 1.69 -2.43 20.81; C131 1.19 -3.61 20.90; C132 -0.29 -3.65 21.15; C133 1.90 -4.80 20.78; C134 3.25 -4.92 20.42; C135 3.90 -6.27 20.42; O136 4.01 -3.96 20.07; H137 -0.54 -2.99 21.99; H138 -0.65 -4.66 21.35; H139 -0.80 -3.26 20.27; H140 1.36 -5.72 20.94; H141 3.17 -7.08 20.46; H142 4.54 -6.34 21.30; H143 4.53 -6.38 19.55", "saddle 2": "N73 3.62 -3.16 14.68; N74 3.68 -0.04 14.74; N78 3.68 3.11 14.85; N81 6.45 1.63 14.71; N82 0.92 -4.77 14.75; N83 0.84 -1.57 14.80; Ga90 4.64 1.50 15.43; Ga95 1.81 -3.17 15.42; Cl107 2.20 0.18 17.51; Cl111 5.69 0.10 17.12; Cl113 1.95 -3.08 17.56; Sn115 3.75 -1.18 20.28; O116 4.24 2.27 18.18; C117 4.25 2.00 19.39; C118 5.58 1.87 20.12; C119 3.03 1.96 20.17; C120 2.77 1.26 21.32; C121 1.52 1.51 22.10; O122 3.52 0.29 21.79; H123 6.03 2.86 20.10; H124 6.26 1.21 19.58; H125 5.46 1.54 21.15; H126 2.22 2.55 19.76; H127 0.90 0.61 22.09; H128 0.95 2.36 21.71; H129 1.79 1.70 23.15; O130 1.63 -1.27 20.27; C131 0.86 -2.24 20.63; C132 -0.57 -2.06 20.26; C133 1.28 -3.39 21.30; C134 2.58 -3.64 21.75; C135 2.87 -4.92 22.47; O136 3.58 -2.86 21.60; H137 -0.92 -1.08 20.61; H138 -1.21 -2.85 20.65; H139 -0.64 -2.04 19.17; H140 0.53 -4.14 21.50; H141 1.97 -5.47 22.73; H142 3.45 -4.71 23.37; H143 3.49 -5.55 21.83", "saddle 3": "N73 3.64 -3.18 14.74; N74 3.66 0.01 14.75; N78 3.69 3.14 14.79; N81 6.44 1.54 14.81; N82 0.91 -4.77 14.76; N83 0.88 -1.58 14.76; Ga90 4.60 1.55 15.51; Ga95 1.82 -3.18 15.41; Cl107 1.79 0.08 17.55; Cl111 5.00 -1.53 17.41; Cl113 1.57 -3.03 17.59; Sn115 2.95 -1.90 19.84; O116 4.52 1.64 17.32; C117 4.74 1.31 18.58; C118 6.06 0.74 19.00; C119 3.76 1.59 19.50; C120 3.73 1.19 20.88; C121 2.63 1.83 21.70; O122 4.46 0.33 21.40; H123 6.55 1.44 19.68; H124 6.72 0.58 18.15; H125 5.92 -0.18 19.56; H126 2.91 2.14 19.14; H127 1.67 1.44 21.35; H128 2.61 2.91 21.57; H129 2.76 1.58 22.76; O130 1.09 -1.07 20.39; C131 -0.03 -1.67 20.60; C132 -1.22 -0.77 20.68; C133 -0.19 -3.05 20.75; C134 0.85 -3.99 20.77; C135 0.51 -5.43 20.99; O136 2.08 -3.72 20.60; H137 -1.04 -0.01 21.45; H138 -2.14 -1.30 20.90; H139 -1.32 -0.23 19.73; H140 -1.20 -3.42 20.89; H141 0.01 -5.81 20.09; H142 -0.19 -5.55 21.82; H143 1.41 -6.01 21.17", "the path's end": "N73 3.64 -3.18 14.74; N74 3.66 0.01 14.75; N78 3.69 3.14 14.79; N81 6.45 1.54 14.81; N82 0.91 -4.77 14.75; N83 0.88 -1.58 14.76; Ga90 4.61 1.55 15.50; Ga95 1.82 -3.18 15.39; Cl107 1.76 0.09 17.56; Cl111 4.95 -1.55 17.44; Cl113 1.56 -3.04 17.58; Sn115 2.72 -1.79 19.79; O116 4.48 1.61 17.31; C117 4.79 1.33 18.56; C118 6.13 0.78 18.92; C119 3.85 1.58 19.53; C120 4.02 1.35 20.95; C121 2.83 1.76 21.80; O122 5.02 0.86 21.48; H123 6.66 1.47 19.57; H124 6.74 0.61 18.03; H125 6.02 -0.14 19.49; H126 2.91 2.01 19.21; H127 1.92 1.26 21.46; H128 2.64 2.83 21.69; H129 3.02 1.53 22.84; O130 0.81 -1.06 20.29; C131 -0.27 -1.71 20.54; C132 -1.50 -0.87 20.63; C133 -0.35 -3.09 20.73; C134 0.74 -3.97 20.76; C135 0.49 -5.42 21.02; O136 1.96 -3.63 20.57; H137 -1.36 -0.11 21.41; H138 -2.39 -1.45 20.85; H139 -1.63 -0.33 19.69; H140 -1.33 -3.51 20.90; H141 0.03 -5.85 20.13; H142 -0.21 -5.57 21.84; H143 1.42 -5.94 21.22"}, "notes_on_the_results": {"doubts": ["Another proposed path, which might be lower, came to nothing in DFT. The path has a hump, at which no saddle was found.", "In saddle 2 the molecule comes within 2.9 Å of its periodic image, so the values are those of a crowded layer.", "At saddle 2 none of the step's own bonds is clearly forming or breaking: each is either well beyond a bond's length or little changed by the unstable mode, in which O116 moves most. So it's either a very loose saddle or that of another motion on the way, such as a group's turning. Values that rest on it are this path's, and a better path may lie lower.", "This path leaves the surface 1.38 eV above its lowest form, so its reaction energy, and any rise to its products, overstate what the exchange has to cost."]}, "run_times": ["search for a molecule's low forms with the learned potential OrbMol-v2, 2 runs (16 to 29 atoms): 49 to 932 s each on 8 vCPUs (AMD EPYC, Intel Xeon).", "search for the step's paths with the learned potential PET-MAD and D3(BJ), 2 runs (143 atoms): 6,859 to 10,253 s each on 16 vCPUs (AMD EPYC, Intel Xeon).", "r²SCAN+rVV10 relaxation, with the learned potential PET-MAD choosing the steps, 15 runs (114 to 143 atoms): 66 to 1,130 s each on 16 vCPUs (AMD EPYC, AMD EPYC 9755, Intel Xeon, Intel Xeon 6975P-C).", "r²SCAN+rVV10 single point, with a search for lower electronic states, 33 runs (114 to 143 atoms): 121 to 560 s each on 16 vCPUs (AMD EPYC, AMD EPYC 9755, Intel Xeon, Intel Xeon 6975P-C).", "r²SCAN+rVV10 relaxation of a molecule in the DFT code, with the learned potential PET-MAD choosing the steps (29 atoms): 115 s on 16 vCPUs (AMD EPYC).", "r²SCAN+rVV10 single point of a molecule in the DFT code, with a search for lower electronic states, 2 runs (29 atoms): 32 to 47 s each on 16 vCPUs (AMD EPYC).", "r²SCAN+rVV10 search for saddles and their ends in the DFT code, with the learned potential PET-MAD choosing the steps, 3 runs (143 atoms): 6,326 to 14,900 s each on 16 vCPUs (AMD EPYC 9755, Intel Xeon, Intel Xeon 6975P-C).", "r²SCAN+rVV10 relaxation of a molecule in the DFT code, with the learned potential PET-MAD choosing the steps, 3 runs (16 atoms): 47 to 69 s each on 8 vCPUs (AMD EPYC, AMD EPYC 9755).", "r²SCAN+rVV10 single point of a molecule in the DFT code, with a search for lower electronic states, 4 runs (16 atoms): 37 to 74 s each on 8 vCPUs (AMD EPYC, AMD EPYC 9755).", "rev-vdW-DF2 single point of a molecule in the DFT code, with a search for lower electronic states, 2 runs (29 atoms): 26 to 32 s each on 16 vCPUs (AMD EPYC).", "RPBE single point of a molecule in the DFT code, with a search for lower electronic states, 2 runs (29 atoms): 13 to 17 s each on 16 vCPUs (AMD EPYC).", "HSE06-D3(BJ) single point of a molecule in the DFT code, with a search for lower electronic states, 4 runs (16 to 29 atoms): 11 to 13 s each on one H200.", "rev-vdW-DF2 single point of a molecule in the DFT code, with a search for lower electronic states, 2 runs (16 atoms): 26 to 49 s each on 8 vCPUs (AMD EPYC).", "RPBE single point of a molecule in the DFT code, with a search for lower electronic states, 2 runs (16 atoms): 15 to 24 s each on 8 vCPUs (AMD EPYC).", "rev-vdW-DF2 single point, with a search for lower electronic states, 5 runs (114 to 143 atoms): 173 to 520 s each on 16 vCPUs (AMD EPYC 9755, Intel Xeon, Intel Xeon 6975P-C).", "RPBE single point, with a search for lower electronic states, 5 runs (114 to 143 atoms): 128 to 490 s each on 16 vCPUs (AMD EPYC, AMD EPYC 9755, Intel Xeon, Intel Xeon 6975P-C).", "HSE06-D3(BJ) single point, with a search for lower electronic states, 5 runs (114 to 143 atoms): 27 to 33 s each on one H100.", "rev-vdW-DF2 single points on 6 structures in the DFT code, with a search for lower electronic states, 2 runs (143 atoms): 2,187 to 2,746 s each on 16 vCPUs (AMD EPYC 9755).", "RPBE single points on 6 structures in the DFT code, with a search for lower electronic states, 2 runs (143 atoms): 2,019 to 2,064 s each on 16 vCPUs (AMD EPYC 9755).", "HSE06-D3(BJ) single points on 6 structures in the DFT code, with a search for lower electronic states, 2 runs (143 atoms): 196 to 202 s each on one H100.", "r²SCAN+rVV10 force constants by finite differences in the DFT code, 18 runs (29 to 143 atoms): 258 to 5,287 s each on 16 vCPUs (AMD EPYC, AMD EPYC 9755, Intel Xeon 6975P-C).", "r²SCAN+rVV10 force constants by finite differences in the DFT code (16 atoms): 102 s on 8 vCPUs (AMD EPYC).", "ωB97M-V single point, with a search for lower electronic states, 3 runs (114 to 143 atoms): 77 to 85 s each on one H100.", "search for bound states with the learned potential PET-MAD and D3(BJ) (143 atoms): 530 s on 16 vCPUs (AMD EPYC 9755).", "search for low forms with the learned potential PET-MAD and D3(BJ) (127 atoms): 2,215 s on 16 vCPUs (AMD EPYC).", "r²SCAN+rVV10 relaxation of a molecule in the DFT code, with the learned potential OrbMol-v2 choosing the steps, 2 runs (16 to 29 atoms): 29 to 823 s each on 16 vCPUs (AMD EPYC).", "ωB97M-V single point of a molecule in the DFT code, with a search for lower electronic states (29 atoms): 29 s on one H200.", "ωB97M-V single point of a molecule in the DFT code, with a search for lower electronic states (16 atoms): 20 s on one H100."]}